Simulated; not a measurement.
{"formula": "RuAsO4", "space_group": "I4_1md", "property": "lattice thermal conductivity", "of": {"temperature_K": 300}, "method": {"name": "the phonons' Boltzmann equation with three-phonon, four-phonon and isotope scattering but none by electrons or spins, and wave-like tunnelling between branches, on forces from r²SCAN", "program": "The DFT code, phono3py 4.13 and FourPhonon 1.3, with our own scripts for the force constants", "known_error": "In our test of r²SCAN near 300 K on 44 crystals that are bonded in three dimensions, it lay typically 13% above single crystals' measured values and 50% above polycrystals', and one in ten was off by a factor of 2. None of those was a metal or a magnet, or held hydrogen."}, "notes": ["The conductivity is a mean over directions, for the perfect lattice as it is at 0 K, whether or not that survives to this temperature.", "The force constants were fitted to the forces in 118 randomly displaced supercells, without the long-range forces of Born charges, which need a gap.", "The forces are those of the antiferromagnetic state that was calculated, at 0 K. Heat that the spins carry is left out, and so is their scattering of phonons. That scattering would lower the lattice's part, above all where the spins are disordered.", "In r²SCAN the crystal has no gap, or one of under 0.1 eV. Heat that electrons carry, which is most of a good metal's, is left out, and so is their scattering of phonons. In our test, InAs, InSb and black phosphorus, whose calculated gaps are under 0.1 eV, came within 13% of their measured conductivities. Cu, TiC and θ-TaN came within 15% of the lattice's part in published calculations that have that scattering, but W was 4 times as high. Al was about 2 to 3.5 times as high as published even without it. TiN, HfN, TaC and NbC, which were checked for their high values, were 4 to 9 times as high as published lattice parts.", "The strongest bonds set the cubic forces' share, which says little of a loosely held atom.", "The carriers' medians are weighted by the heat that each mode carries, and that of the free path needn't be the product of the other two. These medians follow whichever modes still carry the heat, so more scattering can raise them.", "Branches are counted from the lowest at each wavevector.", "The phonons' mesh has 686 wavevectors, and a listed mode's share of the heat is that of all its equivalent wavevectors together. The modes nearest Γ also stand for the longer waves that the mesh misses, so their shares, and those of the lowest frequencies, depend on the mesh.", "Tunnelling between branches is in the conductivity, and is left out of the shares of the heat and of the medians.", "The crystal is taken as perfectly ordered, and any mixing of its elements on one kind of site, as in a solid solution, would usually lower the conductivity, and greatly if their masses differ widely.", "An element's sites are numbered in the order in which the structure lists them.", "The heat capacity and the diffusivity too are the vibrations' alone.", "The supercells' electrons are smeared by 0.2 eV, which weakens any anomaly that comes from the Fermi surface.", "Wavevectors q are in the reciprocal axes of the conventional cell.", "The remaining notes are on the crystal's structure and ground state.", "Without a U, r²SCAN can turn an insulating oxide or halide with moments into a metal.", "r²SCAN can give a metal moments that are too large, or that the real one lacks, and can choose the wrong order."], "caution": "The crystal's structure or ground state is in some doubt; see the notes after the results.", "values": {"conductivity_W_per_m_K": 14, "conductivity_by_axis_W_per_m_K": {"a": 12, "b": 12, "c": 18}, "isotopically_pure_conductivity_W_per_m_K": 14, "conductivity_in_100_nm_grains_W_per_m_K": 8.8, "conductivity_by_axis_within_one_100_nm_grain_W_per_m_K": {"a": 7.5, "b": 7.5, "c": 11}, "frequency_below_which_heat_is_carried_in_100_nm_grains_cm-1": {"50%": 122, "90%": 293}, "percent_of_heat_by_the_lowest_three_branches_in_100_nm_grains": 64, "lattice_thermal_diffusivity_mm2_per_s": 4.6, "isochoric_heat_capacity_MJ_per_m3_K": 2.99, "heat_carriers": {"median_free_path_nm": 38, "median_speed_km_per_s": 4.2, "median_lifetime_ps": 8.3, "percent_of_heat_capacity_that_carries_half_the_heat": 1.1}, "frequency_below_which_heat_is_carried_cm-1": {"50%": 93, "90%": 249}, "percent_of_heat_by_frequency_cm-1": {"0 to 50": 18, "50 to 100": 37, "100 to 150": 19, "150 to 200": 8, "200 to 250": 8, "250 to 300": 4, "300 to 350": 3, "over 350": 4}, "percent_of_heat_by_branch": {"1": 33, "2": 21, "3": 21, "4": 2, "5": 3, "6": 3, "7 to 36": 17}, "modes_that_carry_the_most_heat": [{"branch": 3, "at": "q = (0, 0, 1/7)", "equivalent_wavevectors": 2, "frequency_cm-1": 74, "speed_km_per_s": 9.2, "lifetime_ps": 38, "percent_of_heat": 4.6}, {"branch": 1, "at": "q = (1/7, 0, 1/7)", "equivalent_wavevectors": 8, "frequency_cm-1": 38, "speed_km_per_s": 4.1, "lifetime_ps": 48, "percent_of_heat": 3.9}, {"branch": 2, "at": "q = (1/7, 0, 0)", "equivalent_wavevectors": 4, "frequency_cm-1": 32, "speed_km_per_s": 4.2, "lifetime_ps": 80, "percent_of_heat": 3.8}, {"branch": 3, "at": "q = (1/7, 0, 1/7)", "equivalent_wavevectors": 8, "frequency_cm-1": 90, "speed_km_per_s": 8.1, "lifetime_ps": 12, "percent_of_heat": 3.7}, {"branch": 1, "at": "q = (1/7, 0, 0)", "equivalent_wavevectors": 4, "frequency_cm-1": 16, "speed_km_per_s": 2.4, "lifetime_ps": 200, "percent_of_heat": 3.1}, {"branch": 1, "at": "q = (1/7, 1/7, 0)", "equivalent_wavevectors": 4, "frequency_cm-1": 45, "speed_km_per_s": 4.2, "lifetime_ps": 66, "percent_of_heat": 2.7}, {"branch": 3, "at": "q = (1/7, 1/7, 1/7)", "equivalent_wavevectors": 8, "frequency_cm-1": 99, "speed_km_per_s": 7.8, "lifetime_ps": 9.4, "percent_of_heat": 2.4}, {"branch": 1, "at": "q = (2/7, 0, 1/7)", "equivalent_wavevectors": 8, "frequency_cm-1": 50, "speed_km_per_s": 3.7, "lifetime_ps": 35, "percent_of_heat": 1.8}], "heat_capacity_weighted_anharmonic_linewidth_percent_of_frequency": 1.4, "cubic_forces_at_classical_thermal_displacements_percent_of_harmonic": 12, "four_phonon_percent_of_heat_carrying_phonons_scattering": 8, "tunnelling_percent_of_conductivity": 3}, "structure": {"cell": {"a": 6.345, "c": 6.021}, "sites": [["Ru", "4a", 0, 0, 0], ["As", "4a", 0, 0, 0.4878], ["O", "8b", 0, 0.1921, 0.7235], ["O", "8b", 0, 0.191, 0.2558]], "relaxed_in": "r²SCAN", "starting_structure": "a calculated one from the Alexandria database"}, "ground_state": {"method": "r²SCAN", "program": "dft", "energy_above_hull_meV_per_atom": 40, "magnetic_order": "antiferromagnetic"}, "notes_on_the_results": {"notes": ["The conductivity would be 10% higher without four-phonon scattering, and unchanged in the relaxation-time approximation.", "Our own correction for the longest sound waves, which phono3py's mesh samples poorly, gives 13% of the conductivity.", "The grains' walls are taken to scatter every phonon. The conductivity in grains includes 0.47 W/(m K) of tunnelling, which was calculated again with the walls' scattering added to the modes' widths. The values by axis within one grain include tunnelling.", "Tunnelling isn't calculated again for the mean values without four-phonon scattering and with one isotope of each element, but is held at 0.46 W/(m K).", "By the fitted force constants, the lowest optical mode at Γ is 127 cm⁻¹, moving the atoms mostly perpendicular to c, with 100% of its kinetic energy on O (60% on O1 and 40% on O2); and the lowest mode of the waves that double the cell, at the zone-boundary point q = (0, 0, 1), is 111 cm⁻¹, moving the atoms mostly perpendicular to c, with 58% of its kinetic energy on As, 32% on Ru and 11% on O. A mode can be low because its atoms are heavy, so these shares needn't show which atom is held most loosely.", "A separate calculation of its harmonic spectrum, by frozen waves, found no imaginary mode at its own wavevectors.", "The remaining notes are on the crystal's structure and ground state.", "The ground state leaves out spin–orbit coupling, which is strong on Ru, and can change or remove the moments, and with them the order and any gap."]}, "run_times": {"this_property": ["Drawing of randomly displaced supercells: 2 s on 4 vCPUs (AMD EPYC).", "r²SCAN single point, 122 runs (spin-polarised): from 21 s (36 atoms, 48 k-points) to 2.7 min (60 atoms, 96 k-points) on 16 vCPUs, summing to 93 min.", "phono3py and FourPhonon, phonon Boltzmann transport with three-phonon scattering and randomly sampled four-phonon processes, after a fit of force constants to given forces (12 atoms, 686 three-phonon q-points): 2.9 min on 16 vCPUs (AMD EPYC).", "Together these used 26 vCPU-hours."]}}